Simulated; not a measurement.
{"formula": "KIO4", "space_group": "I4_1/a", "property": "point defect", "of": {"defect": "Sr on K's site"}, "method": {"name": "r²SCAN supercell at one k-point, searched from several starting structures in PBEsol, corrected for its size, and set against HSE06's band edges", "program": "VASP 6.6.1, with our DFT code for the band edges and the permittivity, and pydefect 0.10.1 for the correction"}, "notes": ["Charges from +1 to −1 were calculated, in a supercell of 60 atoms whose images lie 11.0 Å apart. There, at one mean-value k-point, away from Γ, VASP relaxed ten defect structures with PBEsol, and then, with r²SCAN, the best at each charge that the defect held. A relaxation stops, often at its first step in the second functional, once it is predicted to gain under 4 meV more in the first or 8 meV in the second, and that gain is counted. One that runs out of steps may have up to 50 meV left. The size correction (after Kumagai and Oba) uses a static permittivity of 5.4 to 5.9 by axis.", "The remaining notes are on the crystal's structure and ground state.", "The gap in r²SCAN is typically 20 to 30% too narrow, by our tests."], "caution": "Some of these results are doubtful; see the notes after them.", "structure": {"origin_choice": 2, "cell": {"a": 5.746, "c": 12.481}, "sites": [["K", "4a", 0, 0.25, 0.125], ["I", "4b", 0, 0.25, 0.625], ["O", "16f", 0.1334, 0.0314, 0.7046]], "relaxed_in": "r²SCAN", "starting_structure": "a calculated one from the Materials Project"}, "values": {"host_band_gap_eV": 4.44, "stable_charges": [1, 0], "further_charges_may_be_stable": true, "transition_levels": [{"charges": "+1/0", "above_valence_band_eV": null, "below_conduction_band_eV": null}], "formation_energy_with_fermi_level_at_valence_band_top_eV": {"+1": -2.72, "0": null}, "formation_energy_with_fermi_level_in_mid_gap_eV": -0.5, "growth_for_these_energies": {"chemical_potentials_from_elements_at_0_K_eV": {"Sr": -7.32, "K": -3.53}, "in_equilibrium_with": ["the phases into which the crystal would decompose, in its place", "solid KIO₃ from the Materials Project", "solid Sr(IO₃)₂", "solid Sr₅I₂O₁₂ (structure by analogy)"]}, "unpaired_electrons": {"+1": 0, "0": 1}}, "ground_state": {"method": "r²SCAN", "program": "our DFT code", "energy_above_hull_meV_per_atom": 78, "magnetic_order": "none"}, "notes_on_the_results": {"notes": ["Aligned by the mean electrostatic potential, HSE06's valence-band top lies 0.85 eV below r²SCAN's, and its conduction-band bottom 0.45 eV above r²SCAN's, whose gap is 3.14 eV with the supercell's settings. These values leave out spin–orbit coupling, which hardly changes the ground state's gap. Unless it is said below, a deep level stays put while those edges move, so its depth changes by that edge's shift.", "It isn't known whether the defect can turn negative.", "At a charge of +1, it has 8 O at 2.63 to 2.67 Å, where K had 8 O at 2.78 to 2.84 Å. At a charge of 0 the defect has the localised electron. 27% of its orbital is on one O, with 44% in all on three more O and 21% on one I nearby. The first O's bond to I, of 1.77 Å, lengthens by 0.10 Å, and its 2 bonds to K, of 2.76 to 2.89 Å, shorten by between 0.02 and 0.27 Å. The O moves 0.31 Å relative to those neighbours.", "By these energies the crystal can't form from I₂ and O₂ at 1000 K and 1 bar (−1.06 eV for I and −1.10 eV for O), so, of the growths that its competing phases allow, the one that needs the least of those gases is taken, whether or not it is the best. These energies put the crystal 73 meV per atom above its competing phases of other formulas, so it is taken as level with them, which narrows the chemical potentials' range or fixes them.", "The following capture's numbers are only for information, and aren't settled, since the energy of one of its two charges isn't. At a charge of 0 the defect can capture a hole from the valence-band top, which frees 3.10 eV. The atoms then move, by 3.8 amu^½ Å in mass-weighted distance, and give 1.35 eV to phonons, so the emission peaks at 1.75 eV. Of that relaxation, 0.27 eV is the correction for the cell's size, mostly for the ions' polarisation beyond it. The motion and its forces are only those within the cell. By the forces that set off that motion, the phonons' mean energy is 56 meV, and so the Huang–Rhys factor is 24. That makes the band 0.65 eV wide at half its height in the cold, and 0.73 eV at 300 K. The two states' parabolas cross 0.57 eV up, which is the classical barrier to capture without light. Any error in HSE06's gap passes into these energies.", "At a charge of −1 the extra electrons spread widely from each of the search's usual starting structures that settled in PBEsol, whose conduction band lies too low. So four distorted starting structures were relaxed again at a k-point where that band lies 0.42 eV higher. None gave a settled structure with those electrons localised in the gap. A DX centre isn't ruled out.", "At a charge of 0 the electron is loosely trapped. In our tests such ones came out up to 1.1 eV deeper than in HSE06, so that charge's energy and levels aren't settled.", "These numbers aren't settled, and are only for information. With the Fermi level at the valence-band top, the formation energy came out at 0.39 eV at a charge of 0. A localised carrier's energy is from an orbital of the distorted cell without it, and moves with its band edge from r²SCAN to HSE06. Counted from the valence-band top, the runs put the level (+1/0) at 3.10 eV.", "With the Fermi level less than 2.72 eV above the valence-band top its energy is below zero, so it would form until it had pushed the Fermi level back. No growth is in equilibrium with so unstable a crystal. Its own atoms' chemical potentials are on average 0.07 eV higher than those that are used, and one element's may be many times that, which would shift the formation energies, but not the levels.", "Only the nearest neighbours are listed, so longer bonds may be left out. HSE06 often makes so wide a gap too narrow, by a few tenths of an eV or, in the widest, by over 2 eV, so levels may lie further from one edge or both than is given, and one just inside the true gap may be missed. The edges' error also passes into the formation energies of charged states, and of those with a shallow or localised carrier."], "on_the_method": {"known_error": "Twenty donors' levels were 0.15 eV from measured ones on average, but the seven deeper than 0.1 eV were 0.4 off and the worst 1.4; formation energies were 0.5 eV off for Schottky and Frenkel pairs, nearly all in halides, and a like calculation of neutral oxygen vacancies was 0.8 eV off."}}, "run_times": {"this_property": ["Our DFT code, r²SCAN single point (12 atoms, 4×4×4 k-mesh): 11 s on 4 vCPUs (Intel Xeon).", "Our DFT code, HSE06 single point with band energies (12 atoms, 32 k-points, bands at 1 k-point): 17 s on 16 vCPUs (AMD EPYC).", "Our DFT code, r²SCAN single point with band energies (12 atoms, 5×5×5 k-mesh, bands at 4 k-points): 13 s on 4 vCPUs (Intel Xeon).", "Our DFT code, r²SCAN DFPT Γ-point phonons, permittivity and Born charges with their ground state (12 atoms, 4×4×4 k-mesh, further k-points of its own for the field's response): 17 s on 16 vCPUs (AMD EPYC).", "pydefect, finite-size charge corrections, 13 runs: 1 to 3 s each on 4 vCPUs, summing to 29 s.", "Its runs, timed or not, include those on the perfect crystal, and any on an element, but not those behind its hull of competing phases."]}}